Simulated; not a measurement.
{"formula": "Li15Pd4", "space_group": "I-43d", "property": "plasma frequency and Fermi velocity", "method": {"name": "r²SCAN", "program": "The DFT code and BoltzTraP2 26.3.1", "known_error": "In our tests on 28 metals, its plasma frequencies missed the measured ones by 13% in the median and were mostly too high, most of all in the magnets Fe and FeSn, at 1.7 and 2.6 times the measured."}, "notes": ["BoltzTraP2 interpolated the bands from 1771 irreducible k-points. The sums over the Fermi surface are at 300 K, without spin–orbit coupling. The plasma frequency is Drude's, unscreened. All electrons are taken to have one mean free path λ, which isn't calculated. Correlations that make electrons heavier are left out."], "values": {"plasma_frequency_eV": 3.08, "rms_fermi_velocity_1e5_m_per_s": 4.45, "resistivity_times_mean_free_path_1e-16_ohm_m2": 24.3}, "structure": {"cell": {"a": 10.6}, "sites": [["Li", "12a", 0.375, 0, 0.25], ["Li", "48e", 0.0398, 0.38, 0.1545], ["Pd", "16c", 0.2049, 0.2049, 0.2049]], "relaxed_in": "r²SCAN", "starting_structure": "a calculated one from the Materials Project"}, "ground_state": {"method": "r²SCAN", "program": "dft", "energy_above_hull_meV_per_atom": 0, "magnetic_order": "none"}, "notes_on_the_results": {"notes": ["On their own k-mesh, these sums have 0.29 states per eV and atom at the Fermi level."]}, "run_times": {"this_property": ["r²SCAN single point with band energies, 15 runs (38 atoms, 5×5×5 k-mesh): from 15 s (bands at 10 k-points) to 2.6 min (bands at 591 k-points) on 16 vCPUs (AMD EPYC), summing to 24 min.", "BoltzTraP2, band interpolation and Boltzmann transport, 7 runs (38 atoms): from 3 s (8 bands, 10 irreducible k-points) to 71 s (9 bands, 1,771 irreducible k-points) on 4 vCPUs (AMD EPYC), summing to 1.9 min.", "Together these used 6.4 vCPU-hours."]}}